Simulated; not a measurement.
{"formula": "Li4Fe3AlO8", "space_group": "R-3m", "property": "band gap", "method": {"name": "HSE06, without phonons or spin–orbit coupling", "program": "dft", "known_error": "In our tests on 44 magnetic insulators of 3d metals, HSE06 missed the measured gap, mostly an edge of absorption, by 0.7 eV on average, and was usually too wide."}, "notes": ["Excitations within a partly filled d shell can absorb light far below this gap.", "The remaining notes are on the crystal's structure and ground state.", "r²SCAN+U can choose the wrong magnetic order, or give one to a crystal that really has none."], "structure": {"cell": {"a": 5.842, "c": 14.414}, "sites": [["Li", "3a", 0, 0, 0], ["Li", "9e", 0.5, 0, 0], ["Fe", "9d", 0.5, 0, 0.5], ["Al", "3b", 0, 0, 0.5], ["O", "6c", 0, 0, 0.2442], ["O", "18h", 0.1598, 0.8402, 0.5746]], "relaxed_in": "r²SCAN+U (U = 2.5 eV on Fe)", "starting_structure": "a calculated one, made by putting other elements into a structure from the Materials Project or the Crystallography Open Database and relaxing it with the learned potential PET-OMat"}, "values": {"band_gap_eV": 2.94, "gap_type": null, "least_direct_gap_eV": null, "sizes_of_the_largest_moments_within_atomic_spheres_μB": {"Fe": 4.03, "O": 0.33}}, "ground_state": {"method": "r²SCAN+U", "program": "dft", "energy_above_hull_meV_per_atom": 34, "band_gap_eV": 1.97, "magnetic_order": "antiferromagnetic"}, "notes_on_the_results": {"notes": ["Whether the gap is direct is left open, since the calculated cell, of 32 atoms, is nearly 8 copies of a smaller one, whose bands it folds together."]}, "run_times": {"this_property": ["HSE06 single point with band energies (32 atoms, 36 k-points, bands at 2 k-points, spin-polarised): 73 s on 16 vCPUs (Intel Xeon)."]}}